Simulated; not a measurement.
{"formula": "Ca2InAl", "space_group": "Amm2", "property": "orbital make-up of the electronic states", "method": {"name": "r²SCAN, with Löwdin's projections of the states", "program": "our DFT code", "known_error": "In our tests on 61 crystals, our DFT code and VASP agreed within 0.05 eV on a centre and 1 point on a share nine times in ten, but another choice of orbitals often changes a share by 10 to 60% of itself, and typically moves a centre by 0.1 eV, or by 0.3 for an early metal's d and 0.7 for a metal's p."}, "notes": ["Our DFT code projects the states on free atoms' orbitals, made orthogonal by Löwdin's method, and our own script averages over energy, so counts and shares are approximate.", "A shell's centre is the mean energy of the middle 80% of its filled states, over all its element's atoms, and its marks are the means around their 10% and 90% points. Its count includes its share of the bonds, so a formally empty shell has one too.", "Energies are from the Fermi level, and states are counted down to −17 eV. A shell may have gaps between its marks, so its centre is a mean and needn't be a level. Weight in a distant band can pull a mark far out, and the centre too.", "Densities of states are of both spins, and are converged to about 5%, except beside narrow peaks and in dips. Those at the Fermi level are averaged over about 0.1 eV, so beside a steep edge they take in its tail.", "The rest of the states lies in shells that aren't named, such as most elements' outer s, or in no orbital, as between the atoms. Most metals' empty p shells aren't projected on, so their neighbours' counts and shares take in part of that weight.", "The empty d shell of Ca is projected on for the shares, and not for the counts.", "The d shell of Ca is wide enough to take in part of the neighbours' states, so its weight at the Fermi level can be too high.", "These states are calculated without spin–orbit coupling, which would split In 5p."], "structure": {"cell": {"a": 4.678, "b": 4.091, "c": 11.999}, "sites": [["Ca", "2a", 0, 0, 0], ["Ca", "2b", 0.5, 0, 0.2999], ["In", "2a", 0, 0, 0.7183], ["Al", "2b", 0.5, 0, 0.5801]], "relaxed_in": "r²SCAN", "starting_structure": "a calculated one from the Alexandria database"}, "values": {"filled_shells": {"In 5s": {"electrons_per_atom": 1.4, "centre_eV": -5.56, "lower_mark_eV": -7.2, "upper_mark_eV": -2.4}, "In 5p": {"electrons_per_atom": 2.9, "centre_eV": -1.8, "lower_mark_eV": -4.7, "upper_mark_eV": -0.5}, "Al 3p": {"electrons_per_atom": 2.8, "centre_eV": -1.65, "lower_mark_eV": -4.9, "upper_mark_eV": -0.4}}, "states_at_the_fermi_level_per_eV_per_atom": 0.41, "mean_states_per_eV_per_atom_in_ranges_from_the_fermi_level": {"−1.5 to 0 eV": 0.63, "−0.3 to 0 eV": 0.41, "0 to 0.3 eV": 0.44, "0 to 1.5 eV": 0.66}, "shares_at_the_fermi_level_percent": {"Ca 3d": 39, "Al 3p": 27, "In 5p": 24, "In 5s": 2, "the rest": 8}, "states_at_the_fermi_level_per_eV_per_atom_of_its_element": {"Ca 3d": 0.32, "In 5s": 0.027, "In 5p": 0.39, "Al 3p": 0.44}}, "ground_state": {"method": "r²SCAN", "program": "our DFT code", "energy_above_hull_meV_per_atom": 52, "magnetic_order": "none"}, "notes_on_the_results": {"notes": ["Within 1.5 eV of the Fermi level the density of states, per eV and atom and averaged over about 0.1 eV, is highest (0.87) at +1.35 eV. Within 1.5 eV of the Fermi level it is lowest (0.41) at −0.15 eV."]}, "run_times": {"this_property": ["Our DFT code, r²SCAN single point with density of states, 2 runs (4 atoms, 648 k-points, 4,046-point k-mesh for the density of states): 21 to 22 s each on 16 vCPUs (AMD EPYC).", "Of these, the runs added for the analysis of the shells (methods run: r²SCAN) used 5.9 vCPU-minutes.", "Of these, the runs added for the analysis of the Fermi level (methods run: r²SCAN) used 5.6 vCPU-minutes.", "A calculation may also rest on runs that weren't added for it."]}}